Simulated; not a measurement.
{"material": "amorphous Ba₀.₅Zn₀.₅O₀.₇₃N₀.₁₈ on GaN", "family": "amorphous insulators on GaN and silicon carbide", "design": {"channel": "GaN", "host": "Ba", "guest": "Zn", "share": 0.5, "nitrogen": 0.2}, "what": "one periodic stack of amorphous Ba₀.₅Zn₀.₅O₀.₇₃N₀.₁₈ and GaN(0001), with two interfaces", "formula": "Ba30Ga120Zn30H18N132O51", "method": "Quenched from the melt with the learned potential PET-MAD, and partly relaxed in r²SCAN with the channel's inner planes held. The barriers use this stack's line-up, HSE06 edges for the channel, and dielectric-dependent PBE0 edges for the vibrating glass. The channel is two mirrored halves, whose backs are capped with hydrogen and face each other across a gap.", "check_against_measurements": {"summary": "Barriers for holes were compared with 18 photoemission values from three groups, mostly of simple oxides on GaN. A change of insulator within one group's values was 0.63 eV off, against 1.03 eV for predicting no change, but among the metal oxides alone it was hardly better than predicting no change. Barriers for electrons failed the same check (1.6 eV off, no better than no change), and oxynitrides, the interface's own dipole and the other properties are unchecked.", "properties": {"barrier for holes": {"bar": "missed, with an error in a change of 0.63 eV, where 0.5 was allowed and predicting no change gives 1.03", "least_change_taken_as_resolved": "0.65 eV"}}, "failed": {"barrier for electrons": "an error in a change of 1.63 eV, against a bar of 0.50 and 1.60 for predicting no change"}}, "known_limit": "Against 12 measured cases on GaN and SiC, ten of this method's conduction edges were within about 0.8 eV, as often high as low. MgO's was about 3 eV too low, and that of an oxide of Al and Ti 1.5 eV too high. So a change in the barrier for electrons between insulators was no better than predicting none.", "caveats": ["By our own rule, a cell is partly crystallised if its cations' strongest Bragg peak is over half a perfect crystal's. Glassy ones have 0.15 to 0.4 of it, and some lie between.", "The hybrid's gaps of these glasses can miss those of real films by about 2 eV either way. Silica's is 9.9 eV against a measured 8.9 (Afanas'ev and Stesmans, 2000), and MgO's barriers on GaN are 2.3 eV for holes and 0.1 for electrons, against a measured 1.2 and 2.8 (Supardan and colleagues, 2019)."], "against_photoemission": "This very pair wasn't compared. In the check's ZnO on GaN, the barrier for holes is 0.71 eV below one group's measured value. Nitrogen moves the valence edge, and this design may miss by another amount.", "quench_ps": 13.8, "partly_crystallised": false, "strongest_bragg_peak_of_the_cations": 0.133, "barriers_ev": {"electrons": 0.81, "holes": -0.814}, "r2scan_gap_at_one_k_point_ev": 0.76, "largest_force_left_ev_angstrom": 0.061, "structure_from_learned_potential": {"lattice_angstrom": [[9.567, 5.524, 0.0], [-9.567, 5.524, 0.0], [0.0, 0.0, 56.083]], "sites_fractional": [["Ga", 0.9988, 0.5027, 0.5006], ["Ga", 0.1684, 0.8334, 0.5001], ["Ga", 0.0038, 0.0022, 0.5012], ["Ga", 0.1677, 0.3392, 0.5004], ["Ga", 0.3336, 0.6703, 0.5013], ["Ga", 0.3357, 0.1689, 0.5031], ["Ga", 0.4985, 0.4991, 0.4997], ["Ga", 0.671, 0.8384, 0.5009], ["Ga", 0.4993, 0.0016, 0.4894], ["Ga", 0.668, 0.3319, 0.4993], ["Ga", 0.8355, 0.6667, 0.5015], ["Ga", 0.8389, 0.168, 0.5014], ["N", 0.1674, 0.6673, 0.4888], ["N", 0.3322, 0.0037, 0.4883], ["N", 0.1705, 0.1711, 0.4899], ["N", 0.3347, 0.5041, 0.4889], ["N", 0.5023, 0.8342, 0.4883], ["N", 0.4994, 0.3323, 0.4891], ["N", 0.6673, 0.6685, 0.4895], ["N", 0.8372, 0.0019, 0.4892], ["N", 0.6717, 0.1666, 0.4878], ["N", 0.8325, 0.5008, 0.4885], ["N", 0.0011, 0.8342, 0.4891], ["N", 1.0, 0.3357, 0.4891], ["Ga", 0.1665, 0.6663, 0.4542], ["Ga", 0.3287, 0.0007, 0.4529], ["Ga", 0.167, 0.1673, 0.4547], ["Ga", 0.3332, 0.5, 0.4541], ["Ga", 0.5003, 0.829, 0.4529], ["Ga", 0.4992, 0.3327, 0.4543], ["Ga", 0.6674, 0.6666, 0.4544], ["Ga", 0.8343, 0.0004, 0.4544], ["Ga", 0.6716, 0.1706, 0.4527], ["Ga", 0.834, 0.5012, 0.454], ["Ga", 0.9992, 0.8332, 0.4544], ["Ga", 0.0004, 0.334, 0.4543], ["N", 0.0, 0.5, 0.4426], ["N", 0.1667, 0.8333, 0.4426], ["N", 0.0, 0.0, 0.4426], ["N", 0.1667, 0.3333, 0.4426], ["N", 0.3333, 0.6667, 0.4426], ["N", 0.3333, 0.1667, 0.4426], ["N", 0.5, 0.5, 0.4426], ["N", 0.6667, 0.8333, 0.4426], ["N", 0.5, 0.0, 0.4426], ["N", 0.6667, 0.3333, 0.4426], ["N", 0.8333, 0.6667, 0.4426], ["N", 0.8333, 0.1667, 0.4426], ["Ga", 0.0, 0.5, 0.4077], ["Ga", 0.1667, 0.8333, 0.4077], ["Ga", 0.0, 0.0, 0.4077], ["Ga", 0.1667, 0.3333, 0.4077], ["Ga", 0.3333, 0.6667, 0.4077], ["Ga", 0.3333, 0.1667, 0.4077], ["Ga", 0.5, 0.5, 0.4077], ["Ga", 0.6667, 0.8333, 0.4077], ["Ga", 0.5, 0.0, 0.4077], ["Ga", 0.6667, 0.3333, 0.4077], ["Ga", 0.8333, 0.6667, 0.4077], ["Ga", 0.8333, 0.1667, 0.4077], ["N", 0.1667, 0.6667, 0.3963], ["N", 0.3333, 1.0, 0.3963], ["N", 0.1667, 0.1667, 0.3963], ["N", 0.3333, 0.5, 0.3963], ["N", 0.5, 0.8333, 0.3963], ["N", 0.5, 0.3333, 0.3963], ["N", 0.6667, 0.6667, 0.3963], ["N", 0.8333, 1.0, 0.3963], ["N", 0.6667, 0.1667, 0.3963], ["N", 0.8333, 0.5, 0.3963], ["N", 0.0, 0.8333, 0.3963], ["N", 1.0, 0.3333, 0.3963], ["Ga", 0.1667, 0.6667, 0.3614], ["Ga", 0.3333, 1.0, 0.3614], ["Ga", 0.1667, 0.1667, 0.3614], ["Ga", 0.3333, 0.5, 0.3614], ["Ga", 0.5, 0.8333, 0.3614], ["Ga", 0.5, 0.3333, 0.3614], ["Ga", 0.6667, 0.6667, 0.3614], ["Ga", 0.8333, 1.0, 0.3614], ["Ga", 0.6667, 0.1667, 0.3614], ["Ga", 0.8333, 0.5, 0.3614], ["Ga", 0.0, 0.8333, 0.3614], ["Ga", 1.0, 0.3333, 0.3614], ["N", 0.0, 0.5, 0.3499], ["N", 0.1667, 0.8333, 0.3499], ["N", 0.0, 0.0, 0.3499], ["N", 0.1667, 0.3333, 0.3499], ["N", 0.3333, 0.6667, 0.3499], ["N", 0.3333, 0.1667, 0.3499], ["N", 0.5, 0.5, 0.3499], ["N", 0.6667, 0.8333, 0.3499], ["N", 0.5, 0.0, 0.3499], ["N", 0.6667, 0.3333, 0.3499], ["N", 0.8333, 0.6667, 0.3499], ["N", 0.8333, 0.1667, 0.3499], ["Ga", 0.0, 0.5, 0.315], ["Ga", 0.1667, 0.8333, 0.315], ["Ga", 0.0, 0.0, 0.315], ["Ga", 0.1667, 0.3333, 0.315], ["Ga", 0.3333, 0.6667, 0.315], ["Ga", 0.3333, 0.1667, 0.315], ["Ga", 0.5, 0.5, 0.315], ["Ga", 0.6667, 0.8333, 0.315], ["Ga", 0.5, 0.0, 0.315], ["Ga", 0.6667, 0.3333, 0.315], ["Ga", 0.8333, 0.6667, 0.315], ["Ga", 0.8333, 0.1667, 0.315], ["N", 0.1667, 0.6667, 0.3036], ["N", 0.3333, 1.0, 0.3036], ["N", 0.1667, 0.1667, 0.3036], ["N", 0.3333, 0.5, 0.3036], ["N", 0.5, 0.8333, 0.3036], ["N", 0.5, 0.3333, 0.3036], ["N", 0.6667, 0.6667, 0.3036], ["N", 0.8333, 1.0, 0.3036], ["N", 0.6667, 0.1667, 0.3036], ["N", 0.8333, 0.5, 0.3036], ["N", 0.0, 0.8333, 0.3036], ["N", 1.0, 0.3333, 0.3036], ["H", 0.3333, 1.0, 0.2854], ["H", 0.1667, 0.1667, 0.2854], ["H", 0.3333, 0.5, 0.2854], ["H", 0.5, 0.8333, 0.2854], ["H", 0.6667, 0.6667, 0.2854], ["H", 0.6667, 0.1667, 0.2854], ["H", 0.8333, 0.5, 0.2854], ["H", 0.0, 0.8333, 0.2854], ["H", 1.0, 0.3333, 0.2854], ["Ga", 0.9993, 0.5018, 0.9975], ["Ga", 0.1665, 0.8354, 0.998], ["Ga", 0.9933, 0.995, 0.9966], ["Ga", 0.1661, 0.3347, 0.0057], ["Ga", 0.33, 0.668, 0.9972], ["Ga", 0.3354, 0.1689, 0.0063], ["Ga", 0.4971, 0.5003, 0.999], ["Ga", 0.6655, 0.8319, 0.9993], ["Ga", 0.5044, 0.003, 0.0084], ["Ga", 0.6597, 0.3266, 0.9972], ["Ga", 0.8312, 0.6627, 0.9977], ["Ga", 0.8341, 0.1647, 0.0015], ["N", 0.1664, 0.6692, 0.0099], ["N", 0.3341, 0.0012, 0.0126], ["N", 0.1649, 0.1649, 0.0111], ["N", 0.3316, 0.5042, 0.0114], ["N", 0.4961, 0.8302, 0.0113], ["N", 0.5004, 0.3361, 0.0116], ["N", 0.6647, 0.665, 0.0106], ["N", 0.8321, 0.9965, 0.0116], ["N", 0.6702, 0.1692, 0.0133], ["N", 0.8289, 0.4945, 0.0102], ["N", 0.9997, 0.8329, 0.0102], ["N", 0.0002, 0.3354, 0.0119], ["Ga", 0.1663, 0.6665, 0.0452], ["Ga", 0.3309, 0.998, 0.048], ["Ga", 0.164, 0.1645, 0.0473], ["Ga", 0.3351, 0.5025, 0.0466], ["Ga", 0.4997, 0.8297, 0.0468], ["Ga", 0.5032, 0.3363, 0.0467], ["Ga", 0.6679, 0.6668, 0.0456], ["Ga", 0.8333, 0.9988, 0.046], ["Ga", 0.6697, 0.1701, 0.0476], ["Ga", 0.8332, 0.4999, 0.0451], ["Ga", 0.9992, 0.8326, 0.0451], ["Ga", 0.9986, 0.3347, 0.0469], ["N", 0.0, 0.5, 0.0577], ["N", 0.1667, 0.8333, 0.0577], ["N", 0.0, 0.0, 0.0577], ["N", 0.1667, 0.3333, 0.0577], ["N", 0.3333, 0.6667, 0.0577], ["N", 0.3333, 0.1667, 0.0577], ["N", 0.5, 0.5, 0.0577], ["N", 0.6667, 0.8333, 0.0577], ["N", 0.5, 0.0, 0.0577], ["N", 0.6667, 0.3333, 0.0577], ["N", 0.8333, 0.6667, 0.0577], ["N", 0.8333, 0.1667, 0.0577], ["Ga", 0.0, 0.5, 0.0926], ["Ga", 0.1667, 0.8333, 0.0926], ["Ga", 0.0, 0.0, 0.0926], ["Ga", 0.1667, 0.3333, 0.0926], ["Ga", 0.3333, 0.6667, 0.0926], ["Ga", 0.3333, 0.1667, 0.0926], ["Ga", 0.5, 0.5, 0.0926], ["Ga", 0.6667, 0.8333, 0.0926], ["Ga", 0.5, 0.0, 0.0926], ["Ga", 0.6667, 0.3333, 0.0926], ["Ga", 0.8333, 0.6667, 0.0926], ["Ga", 0.8333, 0.1667, 0.0926], ["N", 0.1667, 0.6667, 0.104], ["N", 0.3333, 1.0, 0.104], ["N", 0.1667, 0.1667, 0.104], ["N", 0.3333, 0.5, 0.104], ["N", 0.5, 0.8333, 0.104], ["N", 0.5, 0.3333, 0.104], ["N", 0.6667, 0.6667, 0.104], ["N", 0.8333, 1.0, 0.104], ["N", 0.6667, 0.1667, 0.104], ["N", 0.8333, 0.5, 0.104], ["N", 0.0, 0.8333, 0.104], ["N", 1.0, 0.3333, 0.104], ["Ga", 0.1667, 0.6667, 0.1389], ["Ga", 0.3333, 1.0, 0.1389], ["Ga", 0.1667, 0.1667, 0.1389], ["Ga", 0.3333, 0.5, 0.1389], ["Ga", 0.5, 0.8333, 0.1389], ["Ga", 0.5, 0.3333, 0.1389], ["Ga", 0.6667, 0.6667, 0.1389], ["Ga", 0.8333, 1.0, 0.1389], ["Ga", 0.6667, 0.1667, 0.1389], ["Ga", 0.8333, 0.5, 0.1389], ["Ga", 0.0, 0.8333, 0.1389], ["Ga", 1.0, 0.3333, 0.1389], ["N", 0.0, 0.5, 0.1503], ["N", 0.1667, 0.8333, 0.1503], ["N", 0.0, 0.0, 0.1503], ["N", 0.1667, 0.3333, 0.1503], ["N", 0.3333, 0.6667, 0.1503], ["N", 0.3333, 0.1667, 0.1503], ["N", 0.5, 0.5, 0.1503], ["N", 0.6667, 0.8333, 0.1503], ["N", 0.5, 0.0, 0.1503], ["N", 0.6667, 0.3333, 0.1503], ["N", 0.8333, 0.6667, 0.1503], ["N", 0.8333, 0.1667, 0.1503], ["Ga", 0.0, 0.5, 0.1852], ["Ga", 0.1667, 0.8333, 0.1852], ["Ga", 0.0, 0.0, 0.1852], ["Ga", 0.1667, 0.3333, 0.1852], ["Ga", 0.3333, 0.6667, 0.1852], ["Ga", 0.3333, 0.1667, 0.1852], ["Ga", 0.5, 0.5, 0.1852], ["Ga", 0.6667, 0.8333, 0.1852], ["Ga", 0.5, 0.0, 0.1852], ["Ga", 0.6667, 0.3333, 0.1852], ["Ga", 0.8333, 0.6667, 0.1852], ["Ga", 0.8333, 0.1667, 0.1852], ["N", 0.1667, 0.6667, 0.1967], ["N", 0.3333, 1.0, 0.1967], ["N", 0.1667, 0.1667, 0.1967], ["N", 0.3333, 0.5, 0.1967], ["N", 0.5, 0.8333, 0.1967], ["N", 0.5, 0.3333, 0.1967], ["N", 0.6667, 0.6667, 0.1967], ["N", 0.8333, 1.0, 0.1967], ["N", 0.6667, 0.1667, 0.1967], ["N", 0.8333, 0.5, 0.1967], ["N", 0.0, 0.8333, 0.1967], ["N", 1.0, 0.3333, 0.1967], ["H", 0.3333, 1.0, 0.2148], ["H", 0.1667, 0.1667, 0.2148], ["H", 0.3333, 0.5, 0.2148], ["H", 0.5, 0.8333, 0.2148], ["H", 0.6667, 0.6667, 0.2148], ["H", 0.6667, 0.1667, 0.2148], ["H", 0.8333, 0.5, 0.2148], ["H", 0.0, 0.8333, 0.2148], ["H", 1.0, 0.3333, 0.2148], ["N", 0.3434, 0.1746, 0.5378], ["Zn", 0.8019, 0.4817, 0.5468], ["N", 0.8596, 0.4541, 0.6397], ["O", 0.2193, 0.8898, 0.9671], ["O", 0.18, 0.2161, 0.6312], ["O", 0.9911, 0.706, 0.7547], ["N", 0.0008, 0.4868, 0.9638], ["O", 0.8369, 0.1625, 0.5343], ["Zn", 0.8809, 0.3213, 0.659], ["Zn", 0.5192, 0.3325, 0.5474], ["O", 0.1805, 0.8415, 0.5326], ["O", 0.7416, 0.8384, 0.7841], ["O", 0.1089, 0.88, 0.5766], ["Ba", 0.5253, 0.3789, 0.9351], ["Zn", 0.0913, 0.904, 0.7488], ["Ba", 0.3077, 0.0931, 0.8885], ["O", 0.9183, 0.9358, 0.6162], ["Zn", 0.1812, 0.1987, 0.5469], ["Ba", 0.5878, 0.1204, 0.7551], ["O", 0.0355, 0.958, 0.7195], ["O", 0.4601, 0.4842, 0.9676], ["Zn", 0.8132, 0.322, 0.9594], ["O", 0.5107, 0.6527, 0.8609], ["Zn", 0.9102, 0.5723, 0.9461], ["Ba", 0.5583, 0.0077, 0.5431], ["Ba", 0.3887, 0.7963, 0.7293], ["Ba", 0.7315, 0.2698, 0.5965], ["Zn", 0.9254, 0.9313, 0.8001], ["O", 0.4965, 0.4979, 0.5337], ["O", 0.737, 0.0026, 0.8655], ["O", 0.1502, 0.2865, 0.746], ["Ba", 0.6587, 0.5607, 0.8782], ["Ba", 0.6391, 0.8458, 0.8293], ["Zn", 0.642, 0.0414, 0.687], ["O", 0.627, 0.0081, 0.5826], ["Ba", 0.3612, 0.6467, 0.6646], ["Zn", 0.242, 0.0055, 0.5545], ["N", 0.085, 0.7944, 0.6586], ["Zn", 0.0881, 0.0863, 0.606], ["O", 0.6633, 0.305, 0.5315], ["Ba", 0.5026, 0.7771, 0.607], ["O", 0.022, 0.0058, 0.5342], ["Ba", 0.5275, 0.81, 0.8954], ["O", 0.2536, 0.2568, 0.6836], ["Ba", 0.3002, 0.0751, 0.7029], ["Zn", 0.1591, 0.0089, 0.9544], ["O", 0.4676, 0.857, 0.7772], ["Zn", 0.9834, 0.3369, 0.5479], ["Ba", 0.3023, 0.2206, 0.7662], ["O", 0.9709, 0.3912, 0.58], ["Ba", 0.4693, 0.9947, 0.9482], ["O", 0.9006, 0.9273, 0.833], ["Ba", 0.7288, 0.5985, 0.7673], ["Zn", 0.6772, 0.3955, 0.645], ["O", 0.3465, 0.686, 0.5335], ["Ba", 0.756, 0.1772, 0.8947], ["Zn", 0.1744, 0.5583, 0.9449], ["Zn", 0.8152, 0.0068, 0.9548], ["O", 0.1411, 0.2055, 0.5798], ["O", 0.647, 0.4138, 0.5744], ["Ba", 0.2087, 0.7751, 0.7829], ["Zn", 0.2584, 0.4799, 0.7584], ["O", 0.3542, 0.5627, 0.5815], ["O", 0.2935, 0.9737, 0.7496], ["Zn", 0.9281, 0.0412, 0.8608], ["Ba", 0.0801, 0.2154, 0.9273], ["O", 0.6459, 0.0061, 0.7201], ["Ba", 0.9372, 0.6956, 0.7041], ["O", 0.2766, 0.731, 0.6242], ["O", 0.2745, 0.1343, 0.9306], ["O", 0.767, 0.383, 0.7609], ["O", 0.0663, 0.0021, 0.7772], ["Zn", 0.5333, 0.7298, 0.7745], ["Ba", 0.01, 0.058, 0.6615], ["O", 0.0821, 0.1573, 0.8798], ["O", 0.0906, 0.4643, 0.6618], ["Zn", 0.7074, 0.3966, 0.7259], ["Zn", 0.6658, 0.6735, 0.5406], ["Ba", 0.8412, 0.7938, 0.929], ["N", 0.6232, 0.2664, 0.9653], ["O", 0.6676, 0.8425, 0.5342], ["N", 0.9977, 0.0161, 0.9635], ["O", 0.1672, 0.3566, 0.5339], ["Zn", 0.0358, 0.6028, 0.6551], ["Ba", 0.8597, 0.0087, 0.5678], ["Zn", 0.2735, 0.8557, 0.6496], ["O", 0.3177, 0.5885, 0.7068], ["O", 0.3422, 0.6758, 0.964], ["O", 0.8325, 0.1538, 0.6737], ["O", 0.4117, 0.5082, 0.6361], ["Ba", 0.4543, 0.4621, 0.7141], ["O", 0.5071, 0.2586, 0.7275], ["Ba", 0.0771, 0.3745, 0.7062], ["O", 0.827, 0.6564, 0.9653], ["Zn", 0.0264, 0.5514, 0.9063], ["Zn", 0.9585, 0.5071, 0.75], ["N", 0.4602, 0.9622, 0.6686], ["Zn", 0.9972, 0.8197, 0.5459], ["Ba", 0.1444, 0.4266, 0.6144], ["Zn", 0.4857, 0.1201, 0.6539], ["O", 0.7064, 0.5769, 0.7223], ["O", 0.5007, 0.0355, 0.9046], ["Ba", 0.9624, 0.7405, 0.6135], ["O", 0.8043, 0.0244, 0.9208], ["N", 0.8294, 0.6618, 0.536], ["Ba", 0.2742, 0.4298, 0.8743], ["O", 0.9828, 0.4996, 0.5334], ["O", 0.5798, 0.6474, 0.9202], ["Ba", 0.4162, 0.3722, 0.5994], ["O", 0.1509, 0.5685, 0.7582], ["Zn", 0.3435, 0.3237, 0.6531], ["Ba", 0.1677, 0.6608, 0.5646], ["Zn", 0.3451, 0.5247, 0.5481], ["N", 0.1724, 0.5168, 0.911], ["O", 0.8982, 0.451, 0.7156], ["N", 0.4504, 0.541, 0.7645], ["N", 0.4916, 0.2773, 0.6428], ["O", 0.6505, 0.8378, 0.9666], ["N", 0.8748, 0.5744, 0.912], ["Ba", 0.9014, 0.0403, 0.7437], ["O", 0.8361, 0.1697, 0.9692], ["Zn", 0.5073, 0.6587, 0.9517], ["O", 0.4468, 0.3481, 0.8857]]}, "structure_after_r2scan": {"lattice_angstrom": [[9.567, 5.524, 0.0], [-9.567, 5.524, 0.0], [0.0, 0.0, 56.083]], "sites_fractional": [["Ga", 0.9976, 0.5005, 0.501], ["Ga", 0.1677, 0.8315, 0.5002], ["Ga", 0.0032, 0.0002, 0.5018], ["Ga", 0.1669, 0.3378, 0.5009], ["Ga", 0.3327, 0.668, 0.5014], ["Ga", 0.3349, 0.1681, 0.5032], ["Ga", 0.4976, 0.4975, 0.5], ["Ga", 0.6708, 0.8361, 0.5011], ["Ga", 0.4993, 0.0009, 0.4906], ["Ga", 0.6674, 0.3306, 0.4995], ["Ga", 0.8351, 0.6651, 0.5016], ["Ga", 0.8383, 0.1662, 0.5019], ["N", 0.1665, 0.6651, 0.4888], ["N", 0.332, 0.0026, 0.4884], ["N", 0.1693, 0.1697, 0.49], ["N", 0.3339, 0.5022, 0.489], ["N", 0.5019, 0.8331, 0.4885], ["N", 0.499, 0.3314, 0.4891], ["N", 0.6665, 0.6667, 0.4895], ["N", 0.8369, 0.0004, 0.4894], ["N", 0.6718, 0.1655, 0.488], ["N", 0.8322, 0.4994, 0.4885], ["N", 0.0008, 0.833, 0.4891], ["N", 0.9994, 0.334, 0.4892], ["Ga", 0.1662, 0.6659, 0.4544], ["Ga", 0.3293, 0.0007, 0.4532], ["Ga", 0.1668, 0.1672, 0.455], ["Ga", 0.333, 0.4998, 0.4544], ["Ga", 0.5003, 0.8294, 0.4533], ["Ga", 0.4991, 0.3328, 0.4544], ["Ga", 0.6672, 0.6664, 0.4546], ["Ga", 0.8344, 0.0004, 0.4547], ["Ga", 0.6713, 0.17, 0.453], ["Ga", 0.834, 0.5011, 0.4542], ["Ga", 0.9991, 0.8332, 0.4546], ["Ga", 0.0003, 0.3338, 0.4546], ["N", 0.0, 0.5, 0.4426], ["N", 0.1667, 0.8333, 0.4426], ["N", 0.0, 0.0, 0.4426], ["N", 0.1667, 0.3333, 0.4426], ["N", 0.3333, 0.6667, 0.4426], ["N", 0.3333, 0.1667, 0.4426], ["N", 0.5, 0.5, 0.4426], ["N", 0.6667, 0.8333, 0.4426], ["N", 0.5, 0.0, 0.4426], ["N", 0.6667, 0.3333, 0.4426], ["N", 0.8333, 0.6667, 0.4426], ["N", 0.8333, 0.1667, 0.4426], ["Ga", 0.0, 0.5, 0.4077], ["Ga", 0.1667, 0.8333, 0.4077], ["Ga", 0.0, 0.0, 0.4077], ["Ga", 0.1667, 0.3333, 0.4077], ["Ga", 0.3333, 0.6667, 0.4077], ["Ga", 0.3333, 0.1667, 0.4077], ["Ga", 0.5, 0.5, 0.4077], ["Ga", 0.6667, 0.8333, 0.4077], ["Ga", 0.5, 0.0, 0.4077], ["Ga", 0.6667, 0.3333, 0.4077], ["Ga", 0.8333, 0.6667, 0.4077], ["Ga", 0.8333, 0.1667, 0.4077], ["N", 0.1667, 0.6667, 0.3963], ["N", 0.3333, 1.0, 0.3963], ["N", 0.1667, 0.1667, 0.3963], ["N", 0.3333, 0.5, 0.3963], ["N", 0.5, 0.8333, 0.3963], ["N", 0.5, 0.3333, 0.3963], ["N", 0.6667, 0.6667, 0.3963], ["N", 0.8333, 1.0, 0.3963], ["N", 0.6667, 0.1667, 0.3963], ["N", 0.8333, 0.5, 0.3963], ["N", 0.0, 0.8333, 0.3963], ["N", 1.0, 0.3333, 0.3963], ["Ga", 0.1667, 0.6667, 0.3614], ["Ga", 0.3333, 1.0, 0.3614], ["Ga", 0.1667, 0.1667, 0.3614], ["Ga", 0.3333, 0.5, 0.3614], ["Ga", 0.5, 0.8333, 0.3614], ["Ga", 0.5, 0.3333, 0.3614], ["Ga", 0.6667, 0.6667, 0.3614], ["Ga", 0.8333, 1.0, 0.3614], ["Ga", 0.6667, 0.1667, 0.3614], ["Ga", 0.8333, 0.5, 0.3614], ["Ga", 0.0, 0.8333, 0.3614], ["Ga", 1.0, 0.3333, 0.3614], ["N", 0.0, 0.5, 0.3499], ["N", 0.1667, 0.8333, 0.3499], ["N", 0.0, 0.0, 0.3499], ["N", 0.1667, 0.3333, 0.3499], ["N", 0.3333, 0.6667, 0.3499], ["N", 0.3333, 0.1667, 0.3499], ["N", 0.5, 0.5, 0.3499], ["N", 0.6667, 0.8333, 0.3499], ["N", 0.5, 0.0, 0.3499], ["N", 0.6667, 0.3333, 0.3499], ["N", 0.8333, 0.6667, 0.3499], ["N", 0.8333, 0.1667, 0.3499], ["Ga", 0.0, 0.5, 0.315], ["Ga", 0.1667, 0.8333, 0.315], ["Ga", 0.0, 0.0, 0.315], ["Ga", 0.1667, 0.3333, 0.315], ["Ga", 0.3333, 0.6667, 0.315], ["Ga", 0.3333, 0.1667, 0.315], ["Ga", 0.5, 0.5, 0.315], ["Ga", 0.6667, 0.8333, 0.315], ["Ga", 0.5, 0.0, 0.315], ["Ga", 0.6667, 0.3333, 0.315], ["Ga", 0.8333, 0.6667, 0.315], ["Ga", 0.8333, 0.1667, 0.315], ["N", 0.1667, 0.6667, 0.3036], ["N", 0.3333, 1.0, 0.3036], ["N", 0.1667, 0.1667, 0.3036], ["N", 0.3333, 0.5, 0.3036], ["N", 0.5, 0.8333, 0.3036], ["N", 0.5, 0.3333, 0.3036], ["N", 0.6667, 0.6667, 0.3036], ["N", 0.8333, 1.0, 0.3036], ["N", 0.6667, 0.1667, 0.3036], ["N", 0.8333, 0.5, 0.3036], ["N", 0.0, 0.8333, 0.3036], ["N", 1.0, 0.3333, 0.3036], ["H", 0.3333, 1.0, 0.2854], ["H", 0.1667, 0.1667, 0.2854], ["H", 0.3333, 0.5, 0.2854], ["H", 0.5, 0.8333, 0.2854], ["H", 0.6667, 0.6667, 0.2854], ["H", 0.6667, 0.1667, 0.2854], ["H", 0.8333, 0.5, 0.2854], ["H", 0.0, 0.8333, 0.2854], ["H", 1.0, 0.3333, 0.2854], ["Ga", 0.9985, 0.5015, 0.9976], ["Ga", 0.1652, 0.8349, 0.9979], ["Ga", 0.9925, 0.9948, 0.9961], ["Ga", 0.1664, 0.3351, 0.0053], ["Ga", 0.3296, 0.6681, 0.9969], ["Ga", 0.3353, 0.169, 0.0052], ["Ga", 0.4968, 0.5005, 0.9986], ["Ga", 0.6659, 0.8324, 0.9987], ["Ga", 0.5056, 0.0057, 0.0062], ["Ga", 0.6589, 0.326, 0.9973], ["Ga", 0.8299, 0.6617, 0.9978], ["Ga", 0.8348, 0.1649, 0.0014], ["N", 0.1663, 0.6693, 0.01], ["N", 0.3343, 0.0015, 0.0122], ["N", 0.1646, 0.1647, 0.011], ["N", 0.3319, 0.5046, 0.0114], ["N", 0.4967, 0.8319, 0.0108], ["N", 0.4999, 0.3363, 0.0116], ["N", 0.6643, 0.6654, 0.0106], ["N", 0.8321, 0.9966, 0.0115], ["N", 0.6711, 0.1695, 0.0133], ["N", 0.8285, 0.4946, 0.0105], ["N", 0.9985, 0.8325, 0.0101], ["N", 0.0006, 0.3356, 0.012], ["Ga", 0.1663, 0.6666, 0.045], ["Ga", 0.3316, 0.9982, 0.0474], ["Ga", 0.1642, 0.1645, 0.0469], ["Ga", 0.3351, 0.5026, 0.0463], ["Ga", 0.4998, 0.8308, 0.0462], ["Ga", 0.5028, 0.3361, 0.0465], ["Ga", 0.6677, 0.6668, 0.0453], ["Ga", 0.8332, 0.9987, 0.0458], ["Ga", 0.669, 0.1693, 0.0473], ["Ga", 0.8329, 0.4998, 0.045], ["Ga", 0.9989, 0.8325, 0.0449], ["Ga", 0.9987, 0.3346, 0.0467], ["N", 0.0, 0.5, 0.0577], ["N", 0.1667, 0.8333, 0.0577], ["N", 0.0, 0.0, 0.0577], ["N", 0.1667, 0.3333, 0.0577], ["N", 0.3333, 0.6667, 0.0577], ["N", 0.3333, 0.1667, 0.0577], ["N", 0.5, 0.5, 0.0577], ["N", 0.6667, 0.8333, 0.0577], ["N", 0.5, 0.0, 0.0577], ["N", 0.6667, 0.3333, 0.0577], ["N", 0.8333, 0.6667, 0.0577], ["N", 0.8333, 0.1667, 0.0577], ["Ga", 0.0, 0.5, 0.0926], ["Ga", 0.1667, 0.8333, 0.0926], ["Ga", 0.0, 0.0, 0.0926], ["Ga", 0.1667, 0.3333, 0.0926], ["Ga", 0.3333, 0.6667, 0.0926], ["Ga", 0.3333, 0.1667, 0.0926], ["Ga", 0.5, 0.5, 0.0926], ["Ga", 0.6667, 0.8333, 0.0926], ["Ga", 0.5, 0.0, 0.0926], ["Ga", 0.6667, 0.3333, 0.0926], ["Ga", 0.8333, 0.6667, 0.0926], ["Ga", 0.8333, 0.1667, 0.0926], ["N", 0.1667, 0.6667, 0.104], ["N", 0.3333, 1.0, 0.104], ["N", 0.1667, 0.1667, 0.104], ["N", 0.3333, 0.5, 0.104], ["N", 0.5, 0.8333, 0.104], ["N", 0.5, 0.3333, 0.104], ["N", 0.6667, 0.6667, 0.104], ["N", 0.8333, 1.0, 0.104], ["N", 0.6667, 0.1667, 0.104], ["N", 0.8333, 0.5, 0.104], ["N", 0.0, 0.8333, 0.104], ["N", 1.0, 0.3333, 0.104], ["Ga", 0.1667, 0.6667, 0.1389], ["Ga", 0.3333, 1.0, 0.1389], ["Ga", 0.1667, 0.1667, 0.1389], ["Ga", 0.3333, 0.5, 0.1389], ["Ga", 0.5, 0.8333, 0.1389], ["Ga", 0.5, 0.3333, 0.1389], ["Ga", 0.6667, 0.6667, 0.1389], ["Ga", 0.8333, 1.0, 0.1389], ["Ga", 0.6667, 0.1667, 0.1389], ["Ga", 0.8333, 0.5, 0.1389], ["Ga", 0.0, 0.8333, 0.1389], ["Ga", 1.0, 0.3333, 0.1389], ["N", 0.0, 0.5, 0.1503], ["N", 0.1667, 0.8333, 0.1503], ["N", 0.0, 0.0, 0.1503], ["N", 0.1667, 0.3333, 0.1503], ["N", 0.3333, 0.6667, 0.1503], ["N", 0.3333, 0.1667, 0.1503], ["N", 0.5, 0.5, 0.1503], ["N", 0.6667, 0.8333, 0.1503], ["N", 0.5, 0.0, 0.1503], ["N", 0.6667, 0.3333, 0.1503], ["N", 0.8333, 0.6667, 0.1503], ["N", 0.8333, 0.1667, 0.1503], ["Ga", 0.0, 0.5, 0.1852], ["Ga", 0.1667, 0.8333, 0.1852], ["Ga", 0.0, 0.0, 0.1852], ["Ga", 0.1667, 0.3333, 0.1852], ["Ga", 0.3333, 0.6667, 0.1852], ["Ga", 0.3333, 0.1667, 0.1852], ["Ga", 0.5, 0.5, 0.1852], ["Ga", 0.6667, 0.8333, 0.1852], ["Ga", 0.5, 0.0, 0.1852], ["Ga", 0.6667, 0.3333, 0.1852], ["Ga", 0.8333, 0.6667, 0.1852], ["Ga", 0.8333, 0.1667, 0.1852], ["N", 0.1667, 0.6667, 0.1967], ["N", 0.3333, 1.0, 0.1967], ["N", 0.1667, 0.1667, 0.1967], ["N", 0.3333, 0.5, 0.1967], ["N", 0.5, 0.8333, 0.1967], ["N", 0.5, 0.3333, 0.1967], ["N", 0.6667, 0.6667, 0.1967], ["N", 0.8333, 1.0, 0.1967], ["N", 0.6667, 0.1667, 0.1967], ["N", 0.8333, 0.5, 0.1967], ["N", 0.0, 0.8333, 0.1967], ["N", 1.0, 0.3333, 0.1967], ["H", 0.3333, 1.0, 0.2148], ["H", 0.1667, 0.1667, 0.2148], ["H", 0.3333, 0.5, 0.2148], ["H", 0.5, 0.8333, 0.2148], ["H", 0.6667, 0.6667, 0.2148], ["H", 0.6667, 0.1667, 0.2148], ["H", 0.8333, 0.5, 0.2148], ["H", 0.0, 0.8333, 0.2148], ["H", 1.0, 0.3333, 0.2148], ["N", 0.3402, 0.1732, 0.5376], ["Zn", 0.7992, 0.477, 0.5476], ["N", 0.8712, 0.4572, 0.641], ["O", 0.212, 0.8877, 0.967], ["O", 0.1832, 0.2208, 0.6328], ["O", 0.9835, 0.6864, 0.7576], ["N", 0.9969, 0.4847, 0.9642], ["O", 0.8357, 0.1574, 0.5347], ["Zn", 0.8867, 0.322, 0.6612], ["Zn", 0.5167, 0.3253, 0.5481], ["O", 0.1799, 0.8378, 0.5325], ["O", 0.7402, 0.8173, 0.7867], ["O", 0.1108, 0.8731, 0.5764], ["Ba", 0.5333, 0.3849, 0.9339], ["Zn", 0.0902, 0.8839, 0.7514], ["Ba", 0.3149, 0.104, 0.8861], ["O", 0.923, 0.9339, 0.6164], ["Zn", 0.1793, 0.1974, 0.5477], ["Ba", 0.5863, 0.1031, 0.7577], ["O", 0.0365, 0.9429, 0.7224], ["O", 0.4591, 0.4824, 0.9672], ["Zn", 0.8079, 0.3187, 0.9596], ["O", 0.5203, 0.6672, 0.8611], ["Zn", 0.9088, 0.5698, 0.946], ["Ba", 0.5575, 0.9967, 0.5449], ["Ba", 0.394, 0.7753, 0.7335], ["Ba", 0.7328, 0.2692, 0.5977], ["Zn", 0.9249, 0.909, 0.8026], ["O", 0.4948, 0.4945, 0.5338], ["O", 0.7522, 0.0281, 0.8641], ["O", 0.1421, 0.2645, 0.7483], ["Ba", 0.6699, 0.5734, 0.8763], ["Ba", 0.6413, 0.8587, 0.8282], ["Zn", 0.6485, 0.0379, 0.6894], ["O", 0.6304, 0.0034, 0.5841], ["Ba", 0.3646, 0.6397, 0.6675], ["Zn", 0.2396, 0.003, 0.5542], ["N", 0.0919, 0.7981, 0.6625], ["Zn", 0.0897, 0.0925, 0.6081], ["O", 0.6607, 0.3013, 0.5314], ["Ba", 0.4961, 0.7768, 0.6101], ["O", 0.0216, 0.0013, 0.5346], ["Ba", 0.5598, 0.8366, 0.8951], ["O", 0.2641, 0.2414, 0.6847], ["Ba", 0.2992, 0.0511, 0.705], ["Zn", 0.1602, 0.0145, 0.9538], ["O", 0.4704, 0.8377, 0.7833], ["Zn", 0.9794, 0.3313, 0.5489], ["Ba", 0.2982, 0.2006, 0.7682], ["O", 0.9723, 0.3904, 0.5807], ["Ba", 0.4515, 0.998, 0.9452], ["O", 0.8971, 0.9127, 0.8355], ["Ba", 0.7225, 0.5775, 0.7703], ["Zn", 0.6868, 0.3951, 0.6464], ["O", 0.3463, 0.6831, 0.5336], ["Ba", 0.7637, 0.1955, 0.8937], ["Zn", 0.1693, 0.5505, 0.945], ["Zn", 0.8149, 0.0109, 0.9536], ["O", 0.1412, 0.203, 0.5806], ["O", 0.6462, 0.4098, 0.5744], ["Ba", 0.2056, 0.7559, 0.7858], ["Zn", 0.25, 0.456, 0.7615], ["O", 0.358, 0.5679, 0.5822], ["O", 0.2921, 0.9444, 0.7519], ["Zn", 0.936, 0.0458, 0.8609], ["Ba", 0.0817, 0.2127, 0.9241], ["O", 0.6472, 0.9908, 0.7224], ["Ba", 0.9327, 0.6819, 0.7073], ["O", 0.2638, 0.7228, 0.6267], ["O", 0.2851, 0.1279, 0.9298], ["O", 0.763, 0.3627, 0.7638], ["O", 0.0688, 0.9815, 0.7803], ["Zn", 0.5214, 0.6996, 0.7788], ["Ba", 0.0211, 0.0557, 0.6643], ["O", 0.0966, 0.1613, 0.8791], ["O", 0.096, 0.4621, 0.6647], ["Zn", 0.7029, 0.3785, 0.7285], ["Zn", 0.6648, 0.6687, 0.5412], ["Ba", 0.8407, 0.7913, 0.9299], ["N", 0.6149, 0.2572, 0.9658], ["O", 0.6673, 0.8384, 0.5343], ["N", 0.9965, 0.0158, 0.9631], ["O", 0.1666, 0.3555, 0.5343], ["Zn", 0.0464, 0.6051, 0.6579], ["Ba", 0.8619, 0.0019, 0.5696], ["Zn", 0.2802, 0.8572, 0.6532], ["O", 0.3195, 0.5734, 0.709], ["O", 0.3393, 0.6725, 0.9638], ["O", 0.8402, 0.1533, 0.6761], ["O", 0.4157, 0.5079, 0.6375], ["Ba", 0.4458, 0.4375, 0.717], ["O", 0.5029, 0.2375, 0.7309], ["Ba", 0.0725, 0.3617, 0.709], ["O", 0.8201, 0.647, 0.9656], ["Zn", 0.0192, 0.5412, 0.9071], ["Zn", 0.9544, 0.4908, 0.7527], ["N", 0.4698, 0.9633, 0.6698], ["Zn", 0.9962, 0.8126, 0.5466], ["Ba", 0.1441, 0.4306, 0.6169], ["Zn", 0.4945, 0.1215, 0.6547], ["O", 0.6992, 0.5573, 0.7249], ["O", 0.5079, 0.048, 0.9023], ["Ba", 0.9868, 0.7487, 0.6164], ["O", 0.8073, 0.0282, 0.9195], ["N", 0.8282, 0.6574, 0.5359], ["Ba", 0.287, 0.4461, 0.8742], ["O", 0.9797, 0.4938, 0.5336], ["O", 0.5822, 0.6514, 0.9201], ["Ba", 0.4179, 0.374, 0.6004], ["O", 0.149, 0.5517, 0.7599], ["Zn", 0.3531, 0.3203, 0.6544], ["Ba", 0.1666, 0.6558, 0.565], ["Zn", 0.3478, 0.5247, 0.549], ["N", 0.1569, 0.4942, 0.9116], ["O", 0.8939, 0.4354, 0.7182], ["N", 0.442, 0.5134, 0.768], ["N", 0.5009, 0.2764, 0.6413], ["O", 0.6548, 0.8367, 0.9661], ["N", 0.869, 0.5696, 0.9118], ["Ba", 0.8986, 0.019, 0.7469], ["O", 0.839, 0.1717, 0.9692], ["Zn", 0.5044, 0.658, 0.9511], ["O", 0.4562, 0.3598, 0.8848]]}, "definitions": "The barrier for holes is the channel's valence edge less the insulator's, and that for electrons is the insulator's conduction edge less the channel's. By our own rule, the glass's valence edge passes over one filled level for every 20 anions, which in oxides usually puts it 0.2 to 0.7 eV under the highest, and with nitrogen can put it further. Its conduction edge passes over up to as many empty levels that are spread over fewer than ten atoms.", "run_times": ["r²SCAN and HSE06 on the channel's crystal (4 atoms): 11 s on 16 vCPUs (Intel Xeon).", "melt, quench and vibrations of the glass with PET-MAD, 6 runs (111 atoms): 1,650 to 3,143 s each on 4 vCPUs (AMD EPYC).", "r²SCAN relaxation of the glass in the DFT code, 6 runs (111 atoms): 178 to 2,429 s each on 16 vCPUs (AMD EPYC, Intel Xeon).", "levels of the glass in the DFT code, once with HSE06 and twice with dielectric-dependent PBE0, 6 runs (111 atoms): 497 to 896 s each on 16 vCPUs (AMD EPYC).", "melt and quench of the insulator on the channel with PET-MAD, 10 runs (291 atoms): 720 to 1,824 s each on 16 vCPUs (AMD EPYC, Intel Xeon).", "r²SCAN relaxation of the stack in the DFT code, 10 runs (381 atoms): 644 to 1,978 s each on 16 vCPUs (AMD EPYC, Intel Xeon)."]}